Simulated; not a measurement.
{"formula": "NiRhAs", "space_group": "P4/nmm", "property": "band gap", "method": {"name": "HSE06, without phonons or spin–orbit coupling", "program": "dft", "known_error": "In our tests HSE06 closed several narrow gaps, of up to 0.3 eV, and an optical one of 0.75 eV. A zero can also be false where the real crystal has a lower symmetry."}, "structure": {"origin_choice": 2, "cell": {"a": 3.586, "c": 6.105}, "sites": [["Ni", "2a", 0.75, 0.25, 0], ["Rh", "2c", 0.25, 0.25, 0.3617], ["As", "2c", 0.25, 0.25, 0.7493]], "relaxed_in": "r²SCAN", "starting_structure": "a measured one from the Crystallography Open Database"}, "values": {"band_gap_eV": 0.0}, "ground_state": {"method": "r²SCAN", "program": "dft", "energy_above_hull_meV_per_atom": 0, "band_gap_eV": 0.0, "magnetic_order": "none"}, "run_times": {"this_property": ["HSE06 single point with band energies (6 atoms, 216 k-points, bands at 4 k-points): 54 s on 16 vCPUs (AMD EPYC)."]}}